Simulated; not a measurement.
{"material": "amorphous B₅₀N₅₀ at 2.735 g/cm³", "nominal_atomic_percent": {"B": 50.0, "N": 50.0}, "how_its_cells_were_made": "Learned potentials (NEPs) cooled 6 melts of about 100 atoms (starting temperature 5200 to 5500 K) at 12 to 180 K/ps, at the stated density. Of several coolings of each, the amorphous one of lowest energy was annealed by the learned potential PET-MAD. The amorphous ones were 3 from NEP89. VASP, in r²SCAN+rVV10 without spin, then relaxed each glass's atoms at 0 K. Springs hindered gas molecules from forming while it was hot. The density is an input. So fast a quench leaves far more dangling bonds than a real film has, and the composition may really crystallise or unmix.", "cells": 3, "density": {"method": "It's an input.", "g_per_cm3": 2.73}, "pressure": {"method": "The static pressure at that density, in r²SCAN+rVV10 by our DFT code.", "known_error": "It was within 1.5 GPa of VASP's in 19 films. It depends on the quench, and isn't a prediction of a deposited film's stress.", "gpa": 3.8}, "thermal_conductivity": {"method": "Calculated by the harmonic theory of Allen and Feldman, in r²SCAN+rVV10 without spin, by our plane-wave PAW DFT code. That relaxed each cell's atoms again at its volume, to 0.003 eV/Å, and found its force constants by perturbation theory, at 500 eV and the k-point (¼, ¼, ¼). They were interpolated to 4×4×4 wavevectors, with the long-ranged forces of the Born charges. A mode's diffusivity sums its couplings to the others by the heat flux, and we gave that sum's delta function a Gaussian's standard deviation of 2.5 meV, which is four spacings of the lower half of the modes. The modes have Bose–Einstein statistics, and the structure is frozen at every temperature. Anharmonicity, the long free paths of sound waves, any electrons' heat and a film's interfaces are left out.", "known_error": "It failed its check, and can read far too low. For 17 films of silicon nitride, silicon and carbon at room temperature, it gave a median 0.7 of the measured value, and 0.4 to 1.0 for eight in ten. It told them apart no better than one constant does. Hydrogenated silicon came out at a third of the measured value, and a bulk diamond-like carbon at under a tenth. Three carbon films read 0.8 to 1.5 at room temperature, and 0.4 to 0.9 at 100 K.", "numerical_tests": "In tests on ten networks' cells, more k-points moved the value at 300 K by 1% or less, and the Born charges' forces by up to 3%. Twice the atoms raised silicon's by 11%. VASP's force constants, with our own sum, agreed within about 1% in one cell.", "cautions": ["Some of these results are doubtful; see the notes after them."], "at_300_k_w_per_m_k": 1.93, "its_standard_error_over_the_cells": 0.03, "by_cell_at_300_k_w_per_m_k": {"1": 1.91, "2": 1.98, "3": 1.9}, "thermal_diffusivity_at_300_k_mm2_per_s": 0.864, "by_temperature_w_per_m_k": {"100 K": 0.455, "150 K": 0.843, "200 K": 1.24, "250 K": 1.61, "300 K": 1.93, "400 K": 2.42, "500 K": 2.75, "600 K": 2.98}, "notes_on_the_results": {"cautions": ["In cell 2, the Bragg reflections are near or over our limit for a glass, so there may be some crystalline order.", "In every cell, halving or doubling the Gaussian changes the value at 100 K by 27 to 31%."]}}, "minimum_thermal_conductivity": {"method": "Cahill and Pohl's formula, for comparison, with the speeds of sound from Voigt's averages of VASP's r²SCAN+rVV10 elastic constants. For those a learned potential proposed how the ions follow a strain.", "known_error": "For 17 films, the value at 300 K was a median 0.75 of the measured one, and 0.55 to 1.5 for eight in ten. It told them apart no better than one constant does.", "longitudinal_and_transverse_speeds_km_per_s": [12.1, 7.11], "at_300_k_w_per_m_k": 1.9, "at_high_temperature_w_per_m_k": 3.8}, "thermodynamics": {"method": "Our harmonic sums over the same r²SCAN+rVV10 modes of our DFT code, at constant volume.", "known_error": "They weren't checked against measurements. They leave out anharmonicity, expansion, the glass transition and the configurational entropy.", "heat_capacity_j_per_g_k": {"100 K": 0.124, "150 K": 0.283, "200 K": 0.465, "250 K": 0.646, "300 K": 0.816, "400 K": 1.1, "500 K": 1.32, "600 K": 1.47}, "vibrational_entropy_at_300_k_j_per_k_and_mole_of_atoms": 6.07, "zero_point_energy_mev_per_atom": 148.0}, "vibrations": {"method": "Our sums over the same harmonic r²SCAN+rVV10 modes and Allen–Feldman diffusivities of our DFT code, with the cells pooled. A participation ratio is 1 where all atoms share a mode's energy equally.", "known_error": "They weren't checked against measurements. In four cells of various glasses, VASP's wavenumbers agreed within about 5 cm⁻¹ (root mean square). So small a cell describes the lowest band poorly, and overstates a localised mode's participation ratio.", "columns": ["per cent of the modes", "their mean diffusivity in mm²/s", "per cent of the conductivity at 300 K", "their mean participation ratio at Γ", "per cent of the infrared intensity at Γ, by the Born charges of every cell"], "by_wavenumber_per_cm": {"0 to 100": [0.2, 6.129, 4.0, null, 0.0], "100 to 200": [2.6, 1.779, 12.4, 0.36, 0.1], "200 to 300": [5.8, 0.986, 14.4, 0.43, 0.3], "300 to 400": [7.3, 0.838, 13.9, 0.43, 0.7], "400 to 500": [8.4, 0.806, 13.3, 0.51, 0.9], "500 to 600": [10.2, 0.791, 13.3, 0.52, 2.1], "600 to 700": [10.8, 0.8, 11.6, 0.5, 3.1], "700 to 800": [9.0, 0.792, 7.7, 0.51, 5.2], "800 to 900": [7.0, 0.666, 3.9, 0.39, 6.4], "900 to 1000": [7.2, 0.533, 2.5, 0.37, 8.0], "1000 to 1100": [7.0, 0.38, 1.3, 0.36, 11.1], "1100 to 1200": [6.9, 0.322, 0.8, 0.33, 18.1], "1200 to 1300": [6.6, 0.309, 0.5, 0.3, 16.3], "1300 to 1400": [5.8, 0.332, 0.4, 0.28, 17.1], "1400 to 1500": [3.6, 0.326, 0.2, 0.24, 8.1], "1500 to 1600": [1.3, 0.274, 0.0, 0.11, 2.1], "1600 to 1700": [0.1, 0.017, 0.0, null, 0.0], "1900 to 2000": [0.1, 0.01, 0.0, 0.02, 0.4]}}, "dielectric_response": {"method": "Perturbation theory in r²SCAN+rVV10 by our DFT code, on a shifted 2×2×2 mesh, with the ions' part from the harmonic modes at Γ. One soft mode can dominate that part in a cell, so these are medians over every cell.", "known_error": "These weren't checked against measurements, and defect levels in a quenched cell's gap can inflate them. In 16 cells the electronic constant was a median 7% above that of a method in VASP, and the static one 11%.", "electronic_dielectric_constant": 4.59, "static_dielectric_constant": 7.55, "mean_born_charges_e": {"B": 2.21, "N": -2.21}}, "notes_on_the_results": {"remarks": ["3 of the 6 melts ended with crystallites or stacked layers, and are left out."]}, "run_times": ["r²SCAN+rVV10 relaxation, perturbation theory with a field and Allen–Feldman sums in our DFT code, 3 runs (100 atoms): 320 to 376 s each on 16 vCPUs (AMD EPYC)."]}